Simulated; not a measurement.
{"material": "PtTe on GaP(001)", "family": "metallic compounds on III–V and II–VI semiconductors", "design": {"semiconductor": "GaP", "face": "(001)", "contact": "PtTe"}, "name": "PtTe on GaP(001)", "semiconductor": "GaP", "semiconductor_face": "(001)", "contact": "PtTe", "contact_structure": "relaxed from COD 8104022", "contact_space_group": "R-3m", "spin": "none, so any magnetic order is left out", "terminating_element": null, "segregated_element": null, "method": "Periodic cells of alternating semiconductor and contact, each with two interfaces and its own orientation of the contact, which takes the strain. The learned potential PET-MAD chose each cell's endings and arrangement. Our DFT code then relaxed all but the semiconductor's middle in r²SCAN (PAW, 480 eV). A barrier joins r²SCAN's Fermi level to the bulk's HSE06 band edges through the electrostatic potential in that middle, with spin–orbit coupling in the valence edge. It and the interface energy are means of the cell's two interfaces. The interface energy is against the bulk semiconductor and the strained contact, whose strain energy is the learned potential's, at the chemical potentials given, which are in the middle of any range that is left free, and against the pure element for any added atoms. That with no reservoir has each cell at the potentials that favour it least, of those that the two crystals allow. A relaxation has settled once its forces are under 0.12 eV/Å and the next step promises under 0.03 eV, or once they are under 0.35 eV/Å and two steps have gained under 0.03 eV.", "check_against_measurements": {"summary": "This method failed its comparison with measurements on such contacts. Against 47 published barriers of cleanly laid contacts on III–V crystals, nearly all pure metals and two on an antimony-covered face, it was 0.30 eV off (root mean square), and 0.19 eV too low on average. The difference between two contacts on one crystal was 0.22 eV off, which is worse than the 0.17 eV of predicting none, though the difference between two semiconductors under one metal did beat that. These compounds, the ordered alloys and interface energies are unchecked. So these values are this method's, and aren't known to be a real contact's.", "properties": {}}, "notes": ["every interface is clean and at 0 K; the search lets the outer 3 to 4 Å of each crystal mix, which for a reactive metal can take up most or all of the contact, as that may be only 11 Å thick", "the search is short and can miss the lowest arrangement, and the barriers have no image lowering or band bending", "the k-mesh is shifted to leave out the zone's centre, so states at a band's very edge aren't sampled; a negative barrier means that the Fermi level lies in the band, and its size is rough", "VASP supplied the band edges' small steps from the k-mesh to the true extrema, and the spin–orbit shift"], "caution": "Some of these results are doubtful; see the notes after them.", "electron_barrier_eV": 1.38, "hole_barrier_eV": 0.85, "hse06_band_gap_eV": 2.23, "interface_energy_J_per_m2": 0.82, "interface_energy_with_no_reservoir_J_per_m2": 1.01, "values_are": "means over the cells", "cells_without_a_result": 0, "barrier_standard_error_eV": 0.25, "barrier_standard_error_is": "from the difference between a cell's two interfaces", "chemical_potentials_against_the_elements_eV": {"Ga": -0.53, "P": -0.53, "Pt": -0.38, "Te": -0.38}, "cells": [{"contact_face": "(10-11)", "contact_strains_percent": [6.6, 0.2], "area_angstrom2": 89.1, "formula": "Ga58P54Pt24Te24", "electron_barrier_eV": 1.38, "hole_barrier_eV": 0.85, "interface_energy_J_per_m2": 0.82, "rough_electron_barriers_at_the_semiconductors_upper_and_lower_faces_from_the_field_in_its_middle_eV": [1.63, 1.13], "k_mesh": [4, 2, 1], "largest_force_eV_per_angstrom": 0.098, "relaxation_settled": true, "thickest_mixed_layer_angstrom": 1.7, "contact_atoms": 48, "contact_atoms_over_3.6_angstrom_from_the_semiconductors": 29, "structure_from_the_learned_potential": {"lattice_angstrom": [[-7.707, 0.0, 0.0], [-3.854, -11.561, 0.0], [1.745, -1.537, 39.033]], "species": ["Te", "Te", "Te", "Te", "Te", "Te", "Ga", "Pt", "Pt", "Pt", "Pt", "Pt", "Ga", "Ga", "Pt", "Ga", "P", "P", "P", "P", "P", "P", "Ga", "Ga", "Ga", "Ga", "Ga", "Ga", "P", "P", "P", "P", "P", "P", "Ga", "Ga", "Ga", "Ga", "Ga", "Ga", "P", "P", "P", "P", "P", "P", "Ga", "Ga", "Ga", "Ga", "Ga", "Ga", "P", "P", "P", "P", "P", "P", "Ga", "Ga", "Ga", "Ga", "Ga", "Ga", "P", "P", "P", "P", "P", "P", "Ga", "Ga", "Ga", "Ga", "Ga", "Ga", "P", "P", "P", "P", "P", "P", "Ga", "Ga", "Ga", "Ga", "Ga", "Ga", "P", "P", "P", "P", "P", "P", "Ga", "Ga", "Ga", "Ga", "Ga", "Ga", "P", "P", "P", "P", "P", "P", "Ga", "Ga", "Ga", "Ga", "Ga", "Ga", "P", "P", "P", "P", "P", "P", "Ga", "Ga", "Ga", "Ga", "Ga", "Ga", "Te", "Te", "Te", "Te", "Te", "Te", "Pt", "Pt", "Pt", "Pt", "Pt", "Pt", "Te", "Te", "Te", "Te", "Te", "Te", "Pt", "Pt", "Pt", "Pt", "Pt", "Pt", "Te", "Te", "Te", "Te", "Te", "Te", "Pt", "Pt", "Pt", "Pt", "Pt", "Pt"], "cartesian_positions_angstrom": [[-4.844, -8.055, -14.333], [-2.435, -0.171, -14.348], [-3.57, -4.038, -14.291], [-7.664, -2.612, -13.896], [-10.025, -10.652, -13.624], [-8.851, -6.657, -13.512], [-5.818, -5.561, -12.859], [-8.153, -9.04, -12.66], [-5.641, -1.5, -12.574], [-7.783, -4.424, -11.941], [-7.184, -11.461, -11.879], [-4.548, -7.417, -11.742], [-3.14, -3.978, -11.597], [-4.784, -11.241, -11.326], [-1.527, -2.021, -11.059], [-6.907, -7.679, -11.103], [-6.991, -2.442, -10.915], [-4.014, -1.864, -10.805], [-3.931, -9.329, -10.392], [-7.73, -9.819, -10.315], [-3.841, -5.786, -10.237], [-7.651, -5.77, -10.053], [-9.704, -9.649, -9.004], [-5.612, -2.021, -8.956], [-5.768, -9.54, -8.877], [-9.65, -5.892, -8.844], [-5.704, -5.644, -8.774], [-1.937, -1.927, -8.719], [-5.836, -0.036, -7.625], [-9.634, -7.794, -7.496], [-5.814, -11.507, -7.495], [-1.922, -3.91, -7.48], [-5.773, -7.648, -7.482], [-5.718, -3.781, -7.416], [-7.703, -7.71, -6.131], [-7.69, -3.841, -6.112], [-3.851, -7.718, -6.128], [-3.812, -3.846, -6.075], [-3.921, 0.004, -6.155], [-7.707, -0.009, -6.145], [-7.708, -5.781, -4.769], [-7.708, -1.927, -4.769], [-3.854, -5.781, -4.769], [-3.854, -1.927, -4.769], [-7.708, -9.634, -4.769], [-3.854, -9.634, -4.769], [-5.781, -9.634, -3.406], [-5.781, -5.781, -3.406], [-9.634, -9.634, -3.406], [-1.927, -5.781, -3.406], [-1.927, -1.927, -3.406], [-5.781, -1.927, -3.406], [-5.781, -7.708, -2.044], [-5.781, -3.854, -2.044], [-9.634, -7.708, -2.044], [-1.927, -3.854, -2.044], [-1.927, 0.0, -2.044], [-5.781, 0.0, -2.044], [-3.854, -11.561, -0.681], [-3.854, -7.708, -0.681], [-7.708, -11.561, -0.681], [-7.708, -7.708, -0.681], [-7.708, -3.854, -0.681], [-3.854, -3.854, -0.681], [-3.854, -9.634, 0.681], [-3.854, -5.781, 0.681], [-7.708, -9.634, 0.681], [-7.708, -5.781, 0.681], [-7.708, -1.927, 0.681], [-3.854, -1.927, 0.681], [-5.781, -1.927, 2.044], [-9.634, -9.634, 2.044], [-1.927, -1.927, 2.044], [-5.781, -9.634, 2.044], [-5.781, -5.781, 2.044], [-9.634, -5.781, 2.044], [-5.781, 0.0, 3.406], [-9.634, -7.708, 3.406], [-1.927, 0.0, 3.406], [-5.781, -7.708, 3.406], [-5.781, -3.854, 3.406], [-1.927, -3.854, 3.406], [-3.854, -3.854, 4.769], [-7.708, -11.561, 4.769], [-7.708, -3.854, 4.769], [-3.854, -11.561, 4.769], [-3.854, -7.708, 4.769], [-7.708, -7.708, 4.769], [-3.851, -1.916, 6.135], [-7.708, -9.648, 6.135], [-7.708, -1.914, 6.133], [-3.859, -9.645, 6.135], [-3.857, -5.781, 6.115], [-7.706, -5.784, 6.12], [-9.639, -5.793, 7.472], [-5.776, -5.772, 7.481], [-9.636, -9.641, 7.5], [-5.78, -1.921, 7.502], [-1.923, -1.886, 7.507], [-5.784, -9.669, 7.51], [-1.934, -3.845, 8.786], [-5.772, -7.72, 8.805], [-9.63, -7.713, 8.841], [-5.798, -3.85, 8.847], [-5.783, 0.0, 8.887], [-5.772, -11.558, 8.96], [-3.826, -3.846, 10.159], [-7.669, -7.672, 10.173], [-7.765, -3.866, 10.18], [-3.874, -7.738, 10.186], [-7.751, -11.537, 10.309], [-7.653, -0.017, 10.331], [-3.871, -5.785, 11.474], [-7.73, -5.768, 11.549], [-3.934, -1.97, 11.611], [-7.72, -9.528, 11.622], [-7.693, -2.017, 11.647], [-3.734, -9.605, 11.673], [-9.682, -6.256, 12.81], [-5.785, -5.3, 12.834], [-5.748, -9.533, 12.88], [-1.98, -2.061, 12.898], [-5.781, -2.767, 12.927], [-9.543, -8.803, 13.011], [-5.178, -7.442, 14.479], [-5.877, -11.543, 14.601], [-2.52, -4.008, 14.595], [-6.226, -1.851, 15.347], [-7.831, -5.586, 15.616], [-9.148, -9.526, 15.551], [-4.218, -0.357, 16.186], [-7.038, -8.08, 16.31], [-5.68, -4.241, 16.332], [-3.424, -2.902, 17.07], [-4.842, -6.727, 17.152], [-5.982, -10.584, 17.229], [-4.072, -9.067, 18.076], [-1.488, -1.42, 18.053], [-2.827, -5.292, 17.982], [-7.876, -7.894, 18.747], [-5.217, -0.182, 18.596], [-6.515, -4.032, 18.728], [-5.867, -6.398, 19.596], [-7.145, -10.25, 19.609], [-4.532, -2.542, 19.508], [-2.385, -1.135, 20.496], [-3.642, -4.987, 20.434], [-4.992, -8.826, 20.536], [-4.337, -11.178, 21.464], [-1.736, -3.487, 21.438], [-2.955, -7.361, 21.281], [-7.998, -9.968, 22.063], [-5.434, -2.319, 21.936], [-6.746, -6.144, 22.018], [-6.066, -8.428, 23.048], [-3.547, -0.81, 22.94], [-4.741, -4.707, 22.883], [-2.662, -3.233, 23.892], [-3.754, -7.141, 23.765], [-5.274, -10.89, 23.891]]}, "structure_relaxed_in_r2scan": {"lattice_angstrom": [[-7.707, 0.0, 0.0], [-3.854, -11.561, 0.0], [1.82, -1.558, 38.995]], "species": ["Te", "Te", "Te", "Te", "Te", "Te", "Ga", "Pt", "Pt", "Pt", "Pt", "Pt", "Ga", "Ga", "Pt", "Ga", "P", "P", "P", "P", "P", "P", "Ga", "Ga", "Ga", "Ga", "Ga", "Ga", "P", "P", "P", "P", "P", "P", "Ga", "Ga", "Ga", "Ga", "Ga", "Ga", "P", "P", "P", "P", "P", "P", "Ga", "Ga", "Ga", "Ga", "Ga", "Ga", "P", "P", "P", "P", "P", "P", "Ga", "Ga", "Ga", "Ga", "Ga", "Ga", "P", "P", "P", "P", "P", "P", "Ga", "Ga", "Ga", "Ga", "Ga", "Ga", "P", "P", "P", "P", "P", "P", "Ga", "Ga", "Ga", "Ga", "Ga", "Ga", "P", "P", "P", "P", "P", "P", "Ga", "Ga", "Ga", "Ga", "Ga", "Ga", "P", "P", "P", "P", "P", "P", "Ga", "Ga", "Ga", "Ga", "Ga", "Ga", "P", "P", "P", "P", "P", "P", "Ga", "Ga", "Ga", "Ga", "Ga", "Ga", "Te", "Te", "Te", "Te", "Te", "Te", "Pt", "Pt", "Pt", "Pt", "Pt", "Pt", "Te", "Te", "Te", "Te", "Te", "Te", "Pt", "Pt", "Pt", "Pt", "Pt", "Pt", "Te", "Te", "Te", "Te", "Te", "Te", "Pt", "Pt", "Pt", "Pt", "Pt", "Pt"], "cartesian_positions_angstrom": [[-4.944, -8.018, -14.32], [-2.466, -0.181, -14.342], [-3.645, -4.037, -14.295], [-7.741, -2.622, -13.858], [-10.107, -10.633, -13.581], [-8.951, -6.667, -13.453], [-5.762, -5.5, -12.833], [-8.219, -9.038, -12.587], [-5.714, -1.47, -12.568], [-7.8, -4.454, -11.906], [-7.221, -11.459, -11.867], [-4.499, -7.383, -11.742], [-2.983, -4.039, -11.6], [-4.76, -11.182, -11.482], [-1.549, -1.958, -11.088], [-6.866, -7.644, -11.159], [-7.036, -2.445, -10.886], [-4.066, -1.944, -10.922], [-3.924, -9.332, -10.389], [-7.731, -9.823, -10.321], [-3.835, -5.758, -10.208], [-7.63, -5.791, -10.023], [-9.706, -9.667, -9.013], [-5.589, -2.016, -8.997], [-5.773, -9.54, -8.901], [-9.645, -5.908, -8.836], [-5.687, -5.644, -8.756], [-1.888, -1.921, -8.741], [-5.823, -0.049, -7.636], [-9.628, -7.81, -7.493], [-5.806, -11.5, -7.509], [-1.91, -3.904, -7.498], [-5.763, -7.656, -7.481], [-5.712, -3.769, -7.422], [-7.7, -7.713, -6.136], [-7.684, -3.841, -6.12], [-3.843, -7.72, -6.13], [-3.808, -3.845, -6.086], [-3.916, 0.001, -6.167], [-7.698, -0.012, -6.156], [-7.708, -5.781, -4.769], [-7.708, -1.927, -4.769], [-3.854, -5.781, -4.769], [-3.854, -1.927, -4.769], [-7.708, -9.634, -4.769], [-3.854, -9.634, -4.769], [-5.781, -9.634, -3.406], [-5.781, -5.781, -3.406], [-9.634, -9.634, -3.406], [-1.927, -5.781, -3.406], [-1.927, -1.927, -3.406], [-5.781, -1.927, -3.406], [-5.781, -7.708, -2.044], [-5.781, -3.854, -2.044], [-9.634, -7.708, -2.044], [-1.927, -3.854, -2.044], [-1.927, 0.0, -2.044], [-5.781, 0.0, -2.044], [-3.854, -11.561, -0.681], [-3.854, -7.708, -0.681], [-7.708, -11.561, -0.681], [-7.708, -7.708, -0.681], [-7.708, -3.854, -0.681], [-3.854, -3.854, -0.681], [-3.854, -9.634, 0.681], [-3.854, -5.781, 0.681], [-7.708, -9.634, 0.681], [-7.708, -5.781, 0.681], [-7.708, -1.927, 0.681], [-3.854, -1.927, 0.681], [-5.781, -1.927, 2.044], [-9.634, -9.634, 2.044], [-1.927, -1.927, 2.044], [-5.781, -9.634, 2.044], [-5.781, -5.781, 2.044], [-9.634, -5.781, 2.044], [-5.781, 0.0, 3.406], [-9.634, -7.708, 3.406], [-1.927, 0.0, 3.406], [-5.781, -7.708, 3.406], [-5.781, -3.854, 3.406], [-1.927, -3.854, 3.406], [-3.854, -3.854, 4.769], [-7.708, -11.561, 4.769], [-7.708, -3.854, 4.769], [-3.854, -11.561, 4.769], [-3.854, -7.708, 4.769], [-7.708, -7.708, 4.769], [-3.85, -1.916, 6.135], [-7.707, -9.647, 6.134], [-7.705, -1.914, 6.133], [-3.858, -9.644, 6.136], [-3.856, -5.78, 6.117], [-7.706, -5.782, 6.123], [-9.64, -5.794, 7.475], [-5.776, -5.77, 7.486], [-9.635, -9.644, 7.502], [-5.778, -1.923, 7.505], [-1.921, -1.881, 7.507], [-5.785, -9.672, 7.513], [-1.928, -3.841, 8.786], [-5.774, -7.719, 8.81], [-9.634, -7.714, 8.841], [-5.793, -3.848, 8.852], [-5.779, -0.002, 8.892], [-5.772, -11.558, 8.965], [-3.816, -3.84, 10.162], [-7.677, -7.681, 10.176], [-7.763, -3.856, 10.184], [-3.876, -7.749, 10.189], [-7.748, -11.544, 10.317], [-7.654, -0.015, 10.334], [-3.864, -5.787, 11.462], [-7.73, -5.766, 11.543], [-3.92, -1.972, 11.627], [-7.731, -9.536, 11.622], [-7.675, -2.008, 11.653], [-3.741, -9.61, 11.68], [-9.685, -6.284, 12.796], [-5.773, -5.316, 12.799], [-5.76, -9.546, 12.877], [-1.952, -2.052, 12.901], [-5.768, -2.787, 12.931], [-9.551, -8.825, 13.017], [-5.226, -7.439, 14.476], [-5.887, -11.537, 14.6], [-2.479, -4.003, 14.602], [-6.184, -1.846, 15.356], [-7.857, -5.582, 15.711], [-9.172, -9.528, 15.561], [-4.215, -0.32, 16.223], [-7.073, -8.078, 16.339], [-5.74, -4.218, 16.398], [-3.461, -2.865, 17.045], [-4.879, -6.724, 17.133], [-6.006, -10.542, 17.228], [-4.093, -9.044, 18.083], [-1.533, -1.387, 18.036], [-2.88, -5.268, 17.944], [-7.871, -7.894, 18.794], [-5.226, -0.155, 18.628], [-6.538, -4.019, 18.784], [-5.868, -6.4, 19.63], [-7.137, -10.255, 19.64], [-4.538, -2.528, 19.532], [-2.384, -1.139, 20.5], [-3.636, -4.994, 20.43], [-4.971, -8.839, 20.558], [-4.319, -11.191, 21.453], [-1.733, -3.486, 21.418], [-2.923, -7.36, 21.246], [-8.01, -9.992, 22.076], [-5.44, -2.306, 21.96], [-6.736, -6.164, 22.04], [-6.078, -8.47, 23.033], [-3.525, -0.828, 22.945], [-4.736, -4.7, 22.871], [-2.647, -3.246, 23.886], [-3.78, -7.155, 23.714], [-5.254, -10.933, 23.878]]}}], "notes_on_the_results": {"notes": ["in its cell the two crystals have mixed, so the interface isn't abrupt: the barrier there is that of the mixed layer found, and not of the contact's own crystal and face, and the interface energy includes the heat of that reaction, as far as this thin cell and short search let it go", "the search could add or remove atoms at the chemical potentials given, as if from a reservoir, and the interface energy includes what that gained; had the two crystals been their only source, with pure elements left over, the same cells would give 1.01 J/m², or less if those elements reacted in turn"]}, "run_times": ["structure search with the learned potential PET-MAD, 2 runs (100 to 160 atoms): 409 to 558 s each on 16 vCPUs (Intel Xeon).", "r²SCAN relaxation in our DFT code (160 atoms): 152 s on 16 vCPUs (AMD EPYC).", "r²SCAN single point in our DFT code (160 atoms): 1,263 s on 16 vCPUs (AMD EPYC)."]}